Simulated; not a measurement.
{"formula": "CaAl2O(BO3)2", "space_group": "R-3c", "property": "lattice thermal conductivity", "of": {"temperature_K": 300}, "method": {"name": "the phonons' Boltzmann equation with three-phonon, four-phonon and isotope scattering, and wave-like tunnelling between branches, on forces from r²SCAN", "program": "The DFT code, phono3py 4.13 and FourPhonon 1.3, with our own scripts for the force constants", "known_error": "In our test of r²SCAN near 300 K on 44 crystals that are bonded in three dimensions, it lay typically 13% above single crystals' measured values and 50% above polycrystals', and one in ten was off by a factor of 2."}, "notes": ["The crystal is taken as perfectly ordered, and any mixing of its elements on one kind of site, as in a solid solution, would usually lower the conductivity, and greatly if their masses differ widely.", "The conductivity is a mean over directions, for the perfect lattice as it is at 0 K, whether or not that survives to this temperature.", "The force constants were fitted to the forces in 58 randomly displaced supercells, with Born charges found by perturbation theory with r²SCAN.", "The strongest bonds set the cubic forces' share, which says little of a loosely held atom.", "The carriers' medians are weighted by the heat that each mode carries, and that of the free path needn't be the product of the other two. These medians follow whichever modes still carry the heat, so more scattering can raise them.", "Branches are counted from the lowest at each wavevector.", "The phonons' mesh has 243 wavevectors, and a listed mode's share of the heat is that of all its equivalent wavevectors together. The modes nearest Γ also stand for the longer waves that the mesh misses, so their shares, and those of the lowest frequencies, depend on the mesh. The four-phonon rates are sampled at random, so the lifetime and share of a mode that is scattered mostly that way can be far off.", "Tunnelling between branches is in the conductivity, and is left out of the shares of the heat and of the medians.", "The grains' walls are taken to scatter every phonon. The values by axis within one grain have the bulk crystal's tunnelling.", "An element's sites are numbered in the order in which the structure lists them.", "Wavevectors q are in the reciprocal axes of the conventional cell.", "The remaining notes are on the crystal's structure and ground state.", "The gap in r²SCAN is typically 20 to 30% too narrow, by our tests."], "structure": {"cell": {"a": 4.821, "c": 46.675}, "sites": [["Ca", "6b", 0, 0, 0], ["Al", "12c", 0, 0, 0.2141], ["B", "12c", 0, 0, 0.1343], ["O", "6a", 0, 0, 0.25], ["O", "36f", 0.0316, 0.4032, 0.0314]], "relaxed_in": "r²SCAN", "starting_structure": "a calculated one from the Materials Project"}, "values": {"conductivity_W_per_m_K": 4.5, "conductivity_by_axis_W_per_m_K": {"a": 4.8, "b": 4.8, "c": 3.9}, "isotopically_pure_conductivity_W_per_m_K": 4.5, "conductivity_in_100_nm_grains_W_per_m_K": 3.6, "conductivity_by_axis_within_one_100_nm_grain_W_per_m_K": {"a": 3.9, "b": 3.9, "c": 3.1}, "frequency_below_which_heat_is_carried_in_100_nm_grains_cm-1": {"50%": 120, "90%": 300}, "percent_of_heat_by_the_lowest_three_branches_in_100_nm_grains": 31, "lattice_thermal_diffusivity_mm2_per_s": 2.3, "isochoric_heat_capacity_MJ_per_m3_K": 1.94, "heat_carriers": {"median_free_path_nm": 8.3, "median_speed_km_per_s": 3.3, "median_lifetime_ps": 2.3, "percent_of_heat_capacity_that_carries_half_the_heat": 2.1}, "frequency_below_which_heat_is_carried_cm-1": {"50%": 89, "90%": 262}, "percent_of_heat_by_frequency_cm-1": {"0 to 50": 21, "50 to 100": 34, "100 to 150": 17, "150 to 200": 13, "200 to 250": 5, "250 to 300": 3, "300 to 350": 3, "over 350": 5}, "percent_of_heat_by_branch": {"1": 13, "2": 17, "3": 10, "4": 6, "5": 6, "6": 6, "7 to 72": 42}, "modes_that_carry_the_most_heat": [{"branch": 2, "at": "q = (1/9, 0, 0)", "equivalent_wavevectors": 6, "frequency_cm-1": 46, "speed_km_per_s": 4.8, "lifetime_ps": 21, "percent_of_heat": 8.0}, {"branch": 3, "at": "q = (1/9, 0, 1)", "equivalent_wavevectors": 6, "frequency_cm-1": 54, "speed_km_per_s": 4.9, "lifetime_ps": 18, "percent_of_heat": 6.0}, {"branch": 1, "at": "q = (1/9, 0, 0)", "equivalent_wavevectors": 6, "frequency_cm-1": 27, "speed_km_per_s": 3.3, "lifetime_ps": 27, "percent_of_heat": 4.8}, {"branch": 5, "at": "q = (0, 0, 1)", "equivalent_wavevectors": 2, "frequency_cm-1": 58, "speed_km_per_s": 8.1, "lifetime_ps": 13, "percent_of_heat": 4.1}, {"branch": 2, "at": "q = (0, 1/9, 1)", "equivalent_wavevectors": 6, "frequency_cm-1": 48, "speed_km_per_s": 4.6, "lifetime_ps": 14, "percent_of_heat": 4.0}, {"branch": 6, "at": "q = (1/9, 0, 1)", "equivalent_wavevectors": 6, "frequency_cm-1": 86, "speed_km_per_s": 7.0, "lifetime_ps": 4.4, "percent_of_heat": 2.8}, {"branch": 2, "at": "q = (1/9, 0, 1)", "equivalent_wavevectors": 6, "frequency_cm-1": 54, "speed_km_per_s": 3.8, "lifetime_ps": 12, "percent_of_heat": 1.7}, {"branch": 1, "at": "q = (1/9, 1/9, 0)", "equivalent_wavevectors": 6, "frequency_cm-1": 48, "speed_km_per_s": 3.4, "lifetime_ps": 11, "percent_of_heat": 1.5}], "heat_capacity_weighted_anharmonic_linewidth_percent_of_frequency": 2.3, "cubic_forces_at_classical_thermal_displacements_percent_of_harmonic": 13, "four_phonon_percent_of_heat_carrying_phonons_scattering": 25, "tunnelling_percent_of_conductivity": 13}, "ground_state": {"method": "r²SCAN", "program": "dft", "energy_above_hull_meV_per_atom": 20, "magnetic_order": "none"}, "notes_on_the_results": {"notes": ["The conductivity would be 43% higher without four-phonon scattering, and 1% lower in the relaxation-time approximation.", "Our own correction for the longest sound waves, which phono3py's mesh samples poorly, gives 12% of the conductivity.", "Tunnelling isn't calculated again for the mean values without four-phonon scattering, with one isotope of each element and in grains, but is held at 0.56 W/(m K).", "By the fitted force constants, the lowest optical mode at Γ is 33 cm⁻¹, moving the atoms mostly perpendicular to c, with 54% of its kinetic energy on O (54% on O2), 18% on Ca, 18% on Al and 10% on B; and the lowest mode of the waves that double the cell, at q = (0, 0, 3/2), is 25 cm⁻¹, moving the atoms mostly perpendicular to c, with 51% of its kinetic energy on O (48% on O2), 21% on Al, 18% on Ca and 10% on B. Under 40 cm⁻¹ the fit can be off by tens of cm⁻¹, and can hide a weak instability.", "A separate calculation of its harmonic spectrum, by frozen waves, found no imaginary mode at its own wavevectors."]}, "run_times": {"this_property": ["Drawing of randomly displaced supercells: 2 s on 4 vCPUs (Intel Xeon).", "r²SCAN single point, 52 runs: from 8 s (96 atoms, 4 k-points) to 18 s (72 atoms, 16 k-points) on 16 vCPUs (AMD EPYC), summing to 9.4 min.", "r²SCAN single point, 10 runs (72 atoms, 3 k-points): 12 to 23 s each on 4 vCPUs (AMD EPYC), summing to 3.0 min.", "r²SCAN DFPT permittivity and Born charges with their ground state (24 atoms, 49 k-points, further k-points of its own for the field's response): 16 s on 16 vCPUs (AMD EPYC).", "phono3py and FourPhonon, phonon Boltzmann transport with three-phonon scattering and randomly sampled four-phonon processes, after a fit of force constants to given forces (24 atoms, 243 three-phonon q-points): 4.5 min on 16 vCPUs (Intel Xeon).", "Together these used 4.0 vCPU-hours."]}}